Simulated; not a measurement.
{"formula": "Cu2In2Te3S", "space_group": "C2", "property": "vacancy", "of": {"defect": "Te vacancy", "site": ["Te", "2a", 0, 0.759, 0], "charge": 0}, "method": {"name": "r²SCAN+rVV10 supercell, relaxed in a fixed cell", "program": "dft", "known_error": "In 25 pure metals the vacancy's energy was 0.3 eV from the measured one on average and up to 1.1 eV off, and five vacancies other than O's in compounds with a gap were 0.2 to 1.1 eV too low; no alloy or metallic compound was checked, and of magnetic compounds only two oxides, whose O vacancies were 0.3 and 0.9 eV too high."}, "notes": ["It is in a supercell of 64 atoms that repeats every 12.1 Å.", "In the compound the chemical potential of Te is at most its element's, and wherever it is lower, the vacancy costs less by as much.", "Only the neutral defect was calculated, though in a crystal with a gap a charged one may cost less.", "An element's sites are numbered in the order in which the structure lists them.", "The values leave out spin–orbit coupling.", "The remaining notes are on the crystal's structure and ground state.", "r²SCAN+rVV10 puts Cu's and Ag's filled d levels too high, so such a compound's gap is typically 0.6 to 1.1 eV too narrow, and can close.", "With spin–orbit coupling a gap in r²SCAN+rVV10 is usually too narrow, so it needn't be nearer the real one than the gap without."], "structure": {"cell": {"a": 13.473, "b": 6.014, "c": 6.04, "beta": 116.6}, "sites": [["Cu", "4c", 0.1131, 0, 0.8351], ["In", "4c", 0.1203, 0.4564, 0.3844], ["Te", "2a", 0, 0.759, 0], ["Te", "4c", 0.2492, 0.7257, 0.7884], ["S", "2b", 0, 0.2036, 0.5]], "relaxed_in": "r²SCAN+rVV10", "starting_structure": "a calculated one from the Open Quantum Materials Database"}, "values": {"formation_energy_with_its_atom_put_in_its_element_eV": 2.01, "the_same_with_no_atom_moved_eV": 3.37, "element_as": "trigonal Te (space group P3_121)", "change_of_net_moment_muB": 0.0}, "ground_state": {"method": "r²SCAN+rVV10", "program": "dft", "energy_above_hull_meV_per_atom": 20, "magnetic_order": "none"}, "notes_on_the_results": {"notes": ["Of the sites that DFT relaxed, the cheapest is Te1.", "Relaxing moves the nearest atoms: 2 Cu by 0.55 Å outwards; 2 In by 0.51 Å inwards. The distances that shorten by 0.4 Å or more, to under 3.6 Å, are 1 In–In from 4.31 to 3.03 Å and 2 Cu–In from 3.90 to 3.48 Å.", "The crystal's gap in r²SCAN+rVV10 is 0.43 eV, and the vacancy leaves no level deep in it, and no free electrons or holes. Its filled levels lie in the valence band or near it, so any electrons that it frees lie that low, which doesn't rule out a deep donor.", "A learned potential (PET-OMat) gave DFT its first guesses, and found no other low minimum by pushing the atoms around this vacancy. From the undistorted crystal, DFT reached the same energy. Also relaxed: Te2 from its first guess, 0.02 eV higher (its largest move is In's 0.70 Å and its shortest new contact is In–In at 3.10 Å); Te2 from a pushed guess, 0.26 eV higher (its largest move is Cu's 0.87 Å and its shortest new contact is Cu–In at 2.84 Å)."]}, "run_times": {"this_property": ["The learned potential PET-OMat, relaxations of a supercell with a vacancy (63 atoms, 2 defect positions): 65 s on 16 vCPUs (AMD EPYC).", "r²SCAN+rVV10 relaxation in a fixed cell, 6 runs (8 k-points): from 80 s (64 atoms, 5 steps) to 2.1 min (63 atoms, 6 steps) on 16 vCPUs (Intel Xeon), summing to 9.9 min.", "r²SCAN+rVV10 single point, 14 runs (63 atoms): from 59 s (8 k-points) to 3.6 min (3×3×3 k-mesh) on 16 vCPUs, summing to 30 min.", "r²SCAN+rVV10 single point, 2 runs (8 atoms): 22 s (64 k-points) and 55 s (216 k-points) on 4 vCPUs (Intel Xeon).", "Together these used 11 vCPU-hours.", "Its runs, timed or not, include those on the perfect crystal, but not any shared ones behind its element's energy."]}}